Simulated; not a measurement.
{"film": "amorphous In–Ga–Zn oxide (In:Ga:Zn = 3:2:1)", "defect": "one H in an oxygen vacancy", "series": "Single H atoms in oxygen vacancies in amorphous In–Ga–Zn oxide (In:Ga:Zn = 3:2:1), from site to site", "method": "Plane-wave PAW DFT in our DFT code, at the one k-point (¼, ¼, ¼) and at the film's own fixed lattice. r²SCAN found the structures, with the middle of a smooth cutoff at 330 eV in the searches and then at 540 eV. HSE06, DD-PBE0 and HISS are single points at those structures, at 510 eV. DD-PBE0 has 1/ε∞ = 0.267 of exact exchange, by the film's calculated ε∞, and HISS is a double range-separated hybrid. An even number of electrons was relaxed without spin, and then tested for a lower magnetic state in r²SCAN, but in the hybrids only at saddles with a narrow gap. \"HSE06, relaxed\" is no single point, but has each structure converged again in HSE06. At each charge DFT relaxed starting structures about the site, and for a full shell that stayed there a learned potential proposed more. The lowest form at the site was taken, which needn't be the lowest in the cell. Where hops were searched, it then settled, step by step, into any lower minimum that it reaches with its electrons kept, either over less than 0.2 eV or, if that minimum is no hop away, by a way no higher than its lowest hop. Values are for the settled form unless they say otherwise. Only forms with the H on metal were searched, and a hydroxyl beside trapped electrons may lie lower. Further electrons count as the defect's if a metal within 4.2 Å of the H has a good share of them, so their trap may be a new bond beside it. Some starts at −1 moved metals or an O by 1 to 3 Å to make room for one, and how fast such a form arises is unknown. The learned potential followed up only the first round of those starts, and only where that gave a new or lower form. A formation energy has the Fermi level at the conduction edge, counts O from ½O₂ and H from ½H₂ at rest, and has Kumagai and Oba's correction for a charge's images. A level (q/q′) is the Fermi level at which those charges tie. Levels are counted from the same method's conduction edge in the perfect cell, with its atoms at rest, so a negative one is in the gap and a positive one in the band. That edge is at Γ, from a 2×2×2 mesh. Electrons that spread over more than a quarter of the atoms are the band's, and give no value. Atoms' shares and charges, lengths and harmonic wavenumbers are r²SCAN's. A free energy adds the ideal gas and three modes for each atom that comes or goes, and no other change in the film's vibrations or edges. To see whether the glass itself had relaxed, each full shell's form was undone, with any missing O put back in the best of up to 25 holes. A form one hop away wasn't, and may include such a gain. It's the end of one of the lowest few hops, and others may end lower. In, Ga and Zn count as bonded to O within 2.65, 2.35 and 2.5 Å, and to H within 2.45, 2.2 and 2.25. A bond to O is broken or made if it passes that by 0.15 Å on both sides. Coordinates are in Å from the O, the vacant site, the H or the middle of two H.", "film's_making": "The film is modelled by 8 cubic, periodic and stoichiometric cells of 174 atoms, with no surface and no hydrogen of their own. A learned potential cooled each from a melt, at 10 K/ps from 1,900 to 700 K, at no pressure. r²SCAN relaxed the cells to zero pressure, though a cube keeps a shear stress of about 1 GPa, and aged them: it put a vacancy (neutral, and +2) or a proton at each O, or a hydride beside each metal atom, relaxed, undid that and relaxed again, and kept any form that was over 0.04 eV lower with no O–O or metal–metal bond. A wider search can still find lower ones. A sputtered or ALD film isn't made so, and its structure may differ.", "known_errors": "At 34 sites r²SCAN's search was repeated with twice the effort and another seed. Of their 60 forms, 49 kept their energy within 0.05 eV. Seven came out lower, by up to 0.4 eV (about 30% of r²SCAN's gap), and four higher, by up to 0.75. Forms in five compositions were relaxed again in cells eight times as large, in r²SCAN at the lower cutoff and with no new search. Some bare vacancies then gave their electrons to the band, and fell by 0.4 to 1.5 eV (30% of r²SCAN's gap or more), so the small cell can hold forms that a film wouldn't. They were all three neutral ones whose filled level lay within 0.3 eV of the conduction edge, three of 13 from there to 0.7, and seven of nine at +1 within 0.6, but none of 13 deeper forms. With electrons kept at the defect, 39 levels moved by 0.05 eV (root mean square; 4% of that gap), and 81 formation energies by 0.06, but 20 others, in which more than five atoms move over 0.5 Å, by 0.18 (15%). At the same structures, 16 r²SCAN levels differed in VASP by 0.04 eV, and 40 formation energies by 0.07 (root mean squares; 3 and 5% of the gap). From each method's conduction edge, 29 levels lay on average 0.57 eV higher in r²SCAN than in the RPA with G₀W₀'s edge, and 0.40 higher in HSE06 (19 and 14% of G₀W₀'s gap). DD-PBE0's and HISS's differed from the RPA's by 2 and 5% of it (root mean squares), though their gaps are 17% wider. Those tests were made before starts that rearrange the film were added at −1. With about twice the starts, that form's energy then stayed within 0.05 eV at 11 of 16 sites, fell at two, by up to 0.7 eV (about half of r²SCAN's gap), and rose at three, by up to 0.5. In cells eight times as large, 20 forms with two electrons trapped beside one H were relaxed again too. Five of the nine whose filled level lay over r²SCAN's conduction edge or within 0.3 eV of it gave them to the band, but none of 11 deeper ones. With their electrons kept, their levels moved by 0.05 eV (root mean square; 3% of r²SCAN's gap). ", "lab_check": "We found no measured thermodynamic level or formation energy of this defect in an amorphous film, so those and their trends with composition are unchecked. In crystalline ZnO, r²SCAN makes H on an O site a shallow donor, as is observed. Five of hydrogen's harmonic wavenumbers in crystalline ZnO and In₂O₃ were 5.3% from measured ones in r²SCAN (root mean square, with the stretches' anharmonicity taken out), which just misses our bar of 5%. This defect's two were 8% low and 5% high. HSE06's gap of amorphous InGaZnO₄ is 21% under measured ones, and DD-PBE0's and HISS's are 8 to 9% over.", "cell": {"atoms": "In36 Ga24 Zn12 O102", "side_Å": 13.08, "film's_density_g/cm³": 6.15}, "site": "cell 8, site 85 (In4), an O that was chosen at random, apart from its cell's others", "that_O_in_the_perfect_film": {"its_metals_(and_how_many_O_each_has)": "In at 2.08 Å (5 O), In at 2.12 Å (6 O), In at 2.15 Å (6 O), In at 2.18 Å (6 O)", "Bader_charge_e": -1.29, "electron's_potential_energy_over_the_mean_at_O_eV": -0.03, "atoms_within_3.5_Å_xyz": "O 0.00 0.00 0.00; In 0.55 1.89 0.69; In 1.41 -1.58 -0.18; In -1.78 -1.10 0.51; In -0.30 0.66 -2.06; O -0.50 -2.60 -0.35; O -2.47 0.77 -0.75; O 1.84 0.30 -1.98; O 0.89 1.09 2.61; O 1.28 -1.83 1.99; O -0.07 2.70 -1.33; O -0.59 -1.24 -2.85; O 3.11 -0.47 0.49; O -2.45 0.27 2.05; O -1.24 2.80 1.32; Ga -2.74 1.72 0.83"}, "cell's_gap_eV": {"r²SCAN": 1.42, "HSE06": 2.54, "DD-PBE0": 3.39, "HISS": 3.45, "HSE06, relaxed": 2.6}, "calculated_static_permittivity_in_the_correction": 14.0, "charges": [{"charge": "+1", "starting_structures": "28", "hydrogen_is": "H on metal", "hydrogen": [{"nearest_O_Å": 2.557, "its_metals": "In at 1.89 Å (4 O), In at 2.15 Å (5 O), In at 2.32 Å (5 O), In at 2.44 Å (5 O)", "Bader_charge_e": -0.5}], "from_the_chosen_site_Å": 0.18, "film's_change": {"furthest_move": "O by 0.27 Å"}, "atoms_within_3.5_Å_xyz": "H 0.00 0.00 0.00; In 0.45 1.75 0.54; In 1.35 -1.63 -0.36; In -0.52 0.55 -2.19; In -2.02 -1.29 0.47; O 1.62 0.10 -1.97; O -2.42 0.53 -0.80; O -0.59 -2.53 -0.43; O 0.76 0.97 2.46; O 1.16 -1.88 1.82; O -0.23 2.52 -1.45; O 3.03 -0.55 0.38; O -2.52 0.17 1.96; O -1.31 2.69 1.19; Ga -2.80 1.61 0.71; O -0.77 -1.34 -2.94; O 2.35 2.44 0.22", "H's_wavenumbers_cm⁻¹": [1330, 837, 785], "formation_energy_eV": {"r²SCAN": 3.27, "HSE06": 3.27, "DD-PBE0": 3.67, "HISS": 3.96, "HSE06, relaxed": 3.31}, "of_which_the_images'_correction_in_r²SCAN_eV": 0.1, "a_lower_form_one_hop_away": {"hop": "from H on metal to a hydroxyl", "barrier_in_r²SCAN_eV": 1.26, "formation_energy_eV": {"r²SCAN": 3.07, "HSE06": 2.95, "DD-PBE0": 3.37, "HISS": 3.85, "HSE06, relaxed": 2.98}}, "to_add_for_a_free_energy_eV": {"for its H, against 0.05 bar of H₂": {"100 °C": 0.3, "250 °C": 0.42}, "note": "Those two gases can't be in equilibrium together. In H₂, water sets a far lower potential for O, which wasn't calculated."}}, {"charge": "0", "starting_structures": "11, of which 5 gave electrons to the conduction band", "hydrogen_is": "H on metal", "hydrogen": [{"nearest_O_Å": 2.496, "its_metals": "In at 1.91 Å (3 O), In at 2.06 Å (5 O)", "Bader_charge_e": -0.46}], "trapped_electrons": {"of_the_highest_filled_level": "In with 4 O has 16% (and gains 0.33 e), In with 3 O has 12% (and gains 0.37 e)", "closest_of_those_metals": "In–In at 3.00 Å, against 3.12 in the perfect film"}, "from_the_chosen_site_Å": 0.47, "film's_change": {"furthest_move": "O by 2.00 Å", "move_over_0.5_Å": "2 O and 2 In", "bonds_broken": "4 In–O", "bonds_made": "3 In–O and 1 Zn–O"}, "trapped_electrons'_Kohn–Sham_level_eV": {"r²SCAN": 0.22, "HSE06": -0.18, "DD-PBE0": -0.93, "HISS": -0.63, "HSE06, relaxed": -0.38}, "formation_energy_eV": {"r²SCAN": 4.56, "HSE06": 4.38, "DD-PBE0": 4.42, "HISS": 4.79, "HSE06, relaxed": 4.36}}, {"charge": "−1", "starting_structures": "109, of which 77 gave electrons to the conduction band and 5 trapped their charge elsewhere in the film", "hydrogen_is": "H on metal", "hydrogen": [{"nearest_O_Å": 2.57, "its_metals": "In at 1.72 Å (5 O)", "Bader_charge_e": -0.34}], "trapped_electrons": {"of_the_highest_filled_level": "In with 3 O has 21% (and gains 0.70 e), In with 4 O has 14% (and gains 0.48 e)", "closest_of_those_metals": "In–In at 2.74 Å, against 3.12 in the perfect film"}, "from_the_chosen_site_Å": 2.75, "film's_change": {"furthest_move": "O by 2.10 Å", "move_over_0.5_Å": "7 O, 4 In and 1 Zn", "bonds_broken": "7 In–O", "bonds_made": "6 In–O and 1 Zn–O"}, "atoms_within_3.5_Å_xyz": "H 0.00 0.00 0.00; In -0.74 -0.33 -1.52; O -1.38 2.14 0.36; Zn -2.24 0.58 1.19; O 2.57 -0.92 -0.07; O -1.12 -2.57 -0.58; O 2.12 2.00 0.37; O 0.71 -2.30 1.79; O -2.97 -0.48 -0.28; In 0.44 2.65 1.43; O 0.81 -1.47 -2.54; Ga -0.99 -2.66 1.22; O -1.68 -1.26 2.27; O -1.17 1.54 -2.66; O 0.84 1.12 2.99; Ga 2.10 -2.54 0.67; Ga -1.42 2.87 -1.37; In 1.85 2.48 -1.62", "H's_wavenumbers_cm⁻¹": [1760, 676, 502], "trapped_electrons'_Kohn–Sham_level_eV": {"r²SCAN": -0.53, "HSE06": -1.14, "DD-PBE0": -1.93, "HISS": -1.7, "HSE06, relaxed": -1.3}, "formation_energy_eV": {"r²SCAN": 4.43, "HSE06": 3.93, "DD-PBE0": 3.58, "HISS": 3.88, "HSE06, relaxed": 3.85}, "of_which_the_images'_correction_in_r²SCAN_eV": 0.03, "to_add_for_a_free_energy_eV": {"note": "Those two gases can't be in equilibrium together. In H₂, water sets a far lower potential for O, which wasn't calculated."}}], "level_(+1/−1)_from_the_conduction_edge_eV": {"r²SCAN": 0.58, "HSE06": 0.33, "DD-PBE0": -0.04, "HISS": -0.04, "HSE06, relaxed": 0.27}, "that_level_with_the_lower_forms_one_hop_away_eV": {"r²SCAN": 0.68, "HSE06": 0.49, "DD-PBE0": 0.11, "HISS": 0.01, "HSE06, relaxed": 0.44}, "stable_charge_at_the_conduction_edge,_before_any_hop": {"r²SCAN": "+1", "HSE06": "+1", "DD-PBE0": "−1", "HISS": "−1", "HSE06, relaxed": "+1"}, "those_methods_agree_on_it": false, "formation_energy_of_this_site's_vacancy_with_no_H,_before_any_settling_elsewhere,_by_charge_eV": {"+2": {"r²SCAN": 3.11, "HSE06": 3.31, "DD-PBE0": 4.08, "HISS": 4.39, "HSE06, relaxed": 3.38}, "0": {"r²SCAN": 3.71, "HSE06": 3.42, "DD-PBE0": 3.48, "HISS": 3.93, "HSE06, relaxed": 3.42}}, "energy_of_filling_it_from_H₂,_for_each_H,_with_electrons_at_the_conduction_edge_eV": {"from charge 0 to +1": {"r²SCAN": -0.45, "HSE06": -0.15, "DD-PBE0": 0.19, "HISS": 0.04, "HSE06, relaxed": -0.1}, "from charge +2 to +1": {"r²SCAN": 0.16, "HSE06": -0.04, "DD-PBE0": -0.42, "HISS": -0.43, "HSE06, relaxed": -0.06}}, "notes": ["At charge 0, in r²SCAN, HSE06 and relaxed HSE06, the highest filled level lies over the conduction edge or within 0.6 eV of it, so in a larger cell the band may take its electrons.", "At charge 0, the program warns of unconfirmed_state in DD-PBE0, HISS and relaxed HSE06.", "At charge −1, the film doesn't go back once the defect is undone, but in r²SCAN stays 0.38 eV over where it began.", "In DD-PBE0 and HISS, the other charge is the stable one after that hop."], "note_on_the_runs": "A run of rough relaxations has up to four, with the time of all and the steps of the longest.", "run_times": ["rough r²SCAN relaxations of a search, in our DFT code, 80 runs (174 atoms): 77 to 1,955 s each on 4 vCPUs (AMD EPYC, AMD EPYC 9755, Intel Xeon).", "relaxations with a learned potential, and not DFT, 2 runs (174 atoms): 6 s each on one shared H100.", "r²SCAN relaxation and single point, in our DFT code, 6 runs (174 atoms): 160 to 527 s each on 8 vCPUs (AMD EPYC, AMD EPYC 9755, Intel Xeon).", "single points in HSE06, DD-PBE0, HISS, with the search for lower states, in our DFT code, 5 runs (174 atoms): 41 to 189 s each on one H100.", "HSE06 relaxation and single point, in our DFT code, 5 runs (174 atoms): 24 to 79 s each on one H100.", "r²SCAN force constants by finite differences, in our DFT code, 3 runs (174 atoms): 176 to 350 s each on 8 vCPUs (AMD EPYC, Intel Xeon).", "the molecule O₂ in each method, in our DFT code (2 atoms): 291 s on 8 vCPUs (AMD EPYC).", "the molecule H₂ in each method, in our DFT code (2 atoms): 179 s on 8 vCPUs (AMD EPYC).", "single points in r²SCAN, HSE06, DD-PBE0, HISS, with the search for lower states, in our DFT code (174 atoms): 135 s on one H100.", "single points in HSE06, with the search for lower states, in our DFT code (174 atoms): 41 s on one H100."]}